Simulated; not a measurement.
{"formula": "Sm2ReO5", "space_group": "P4/n", "property": "band gap", "method": {"name": "HSE06, without phonons or spin–orbit coupling, but for the values that name the coupling", "program": "our DFT code", "known_error": "In our tests on 25 oxides of early transition metals to which it gave 2 to 4 eV, HSE06 missed the measured gap, mostly an edge of absorption, by 0.4 eV on average, and was usually too wide."}, "notes": ["Real 4f levels can lie within the gap, and absorb light below it.", "The remaining notes are on the crystal's structure and ground state.", "Sm is calculated as trivalent, with its 4f electrons held in the core, so their moment and levels are left out. Its PAW file is pslibrary's, regenerated with an added f projector that was set by agreement with VASP.", "Sm's empty 4f level may really lie below the conduction band, and narrow the gap.", "The ground state's values with spin–orbit coupling are our DFT code's without it, plus the changes that VASP finds in r²SCAN, since our DFT code can't add it with our PAW files that hold 4f electrons in the core."], "caution": "The crystal's structure or ground state is in some doubt; see the notes after the results.", "structure": {"origin_choice": 2, "cell": {"a": 8.633, "c": 5.76}, "sites": [["Sm", "8g", 0.0996, 0.6078, 0.2495], ["Re", "2c", 0.25, 0.25, 0.1537], ["Re", "2c", 0.25, 0.25, 0.5411], ["O", "2a", 0.25, 0.75, 0], ["O", "2b", 0.25, 0.75, 0.5], ["O", "8g", 0.0504, 0.3411, 0.1005], ["O", "8g", 0.0507, 0.1605, 0.6029]], "relaxed_in": "r²SCAN", "starting_structure": "a calculated one from the Materials Project"}, "values": {"band_gap_eV": 2.02, "gap_type": "direct", "valence_top_at": "Z", "conduction_bottom_at": "Z", "least_direct_gap_eV": 2.02, "band_gap_with_spin_orbit_eV": 1.88, "least_direct_gap_with_spin_orbit_eV": 1.88}, "ground_state": {"method": "r²SCAN", "program": "our DFT code", "energy_above_hull_meV_per_atom": 0, "band_gap_eV": 1.13, "band_gap_with_spin_orbit_eV": 1.0, "magnetic_order_without_4f_moments": "none"}, "notes_on_the_results": {"notes": ["The gap with spin–orbit coupling is HSE06's, less the 0.14 eV that the coupling takes from the gap in VASP's r²SCAN on this structure. That is only an estimate, and may be too wide, since VASP's band edges weren't searched for. The least direct gap with it is estimated in the same way. The coupling can't be added in our DFT code, since our PAW files with 4f electrons in the core are only scalar-relativistic.", "The remaining notes are on the crystal's structure and ground state.", "The ground state's band edges weren't searched for again with spin–orbit coupling, so its gap with that may be too wide."]}, "run_times": {"this_property": ["Our DFT code, HSE06 single point with band energies (32 atoms, 54 k-points, bands at 4 k-points): 11 min on 16 vCPUs (AMD EPYC)."]}}